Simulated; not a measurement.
{"material": "amorphous La₀.₈Ba₀.₂O₁.₄ on SiGe", "family": "amorphous insulators on silicon, germanium and other cubic channels", "design": {"channel": "SiGe", "host": "La", "guest": "Ba", "share": 0.2, "nitrogen": 0}, "what": "one periodic stack of amorphous La₀.₈Ba₀.₂O₁.₄ and SiGe(001), with two interfaces", "formula": "Ba9La36Ge44O79Si44", "method": "A stack is periodic, with two abrupt interfaces on SiGe(001), and has no native oxide, interlayer, hydrogen or fixed charge. The insulator has just enough extra anions to take the electrons of the faces' cut bonds. The channel is an unstrained, ordered cell of eight atoms, and not a random alloy. The insulator was melted and quenched between the faces by the learned potential PET-MAD, with every mass set to 25 u, under restraints that keep the channel whole, its back bonds free of anions, the anions apart and the film unpolarised. Then r²SCAN relaxed it for up to about eight steps at one k-point, with the channel's inner planes held, and lined up the two sides by the potentials at their atoms. The insulator's edges are medians over 6 cells of the glass alone, which PET-MAD quenched and r²SCAN relaxed. They are from PBE0 with 1/ε∞ of exact exchange, in one snapshot of PET-MAD's zero-point and 300 K vibrations. The channel's edges are HSE06's at r²SCAN's lattice, with the valence edge raised as spin–orbit coupling raises r²SCAN's. The code is our DFT code, but for the channel's lattice and spin–orbit shift and the glass's ε∞, which are VASP's.", "check_against_measurements": {"summary": "This method failed its check, against internal photoemission from one group on 12 channels and photoemission from seven groups on silicon. Between channels, a change in the insulator's conduction edge over the channel's valence edge was 0.68 eV off (root mean square), where 0.5 was allowed and predicting no change gives 0.70. A change of insulator was 0.69 eV off for electrons, against 0.64, and 0.87 for holes, against 0.92. Without silica, both were about twice as far off as predicting no change. Against internal photoemission, the conduction edges of insulators other than silica lay 0.5 eV too low on silicon, on average, and 0.5 eV too high on germanium. Barriers for holes were 0.7 eV too high on average, and Al₂O₃'s and HfO₂'s on silicon 0.9 to 2.3 eV too high. Nine of the alloy channels weren't compared, SiGe among them. The channel's gap, which the barrier for electrons subtracts, is unchecked, as are the density, the permittivity and the bonds.", "properties": {}}, "caveats": ["The potential feels no long-range field, and it sets where the ions near the interface end up, and so the interface's dipole. Melting eight pairs again in r²SCAN moved their mean barriers by up to 0.7 eV, and the standard errors leave that out.", "A stack has a gap if r²SCAN gives it over 0.3 eV at its one k-point. The others are averaged in, and the mean is unsound if they are the majority.", "By our own rule, a cell is partly crystallised if its cations' strongest Bragg peak is over half a perfect crystal's. Glassy ones have 0.15 to 0.4 of it, and some lie between.", "The hybrid's gaps of these glasses can miss those of real films by about 2 eV either way. Silica's is 9.9 eV against a measured 8.9 (Afanas'ev and Stesmans, 2000)."], "this_stack": {"electron_barrier_ev": 1.838, "hole_barrier_ev": 2.032, "r2scan_gap_at_one_k_point_ev": 0.984}, "mean_of_all_stacks": {"electron_barrier_ev": 1.757, "hole_barrier_ev": 2.113, "percent_with_a_gap": 100.0}, "partly_crystallised": false, "strongest_bragg_peak_of_the_cations": 0.27, "mean_atom_of_the_channel_faces": {"bonds_to_insulator_anions": 2.0, "bonds_to_insulator_cations": 0.0, "bonds_along_the_face": 0.0, "share_with_under_four_bonds": 0.0}, "largest_force_left_ev_angstrom": 0.063, "quench_ps": 13.8, "structure_from_learned_potential": {"lattice_angstrom": [[11.106, 0.0, 0.0], [0.0, 11.106, 0.0], [0.0, 0.0, 34.076]], "sites_fractional": [["Si", 0.9954, 0.9831, 0.412], ["Ge", 0.2721, 0.2668, 0.4089], ["Si", 0.025, 0.5146, 0.4084], ["Ge", 0.2365, 0.7412, 0.4062], ["Si", 0.5289, 0.0221, 0.4122], ["Ge", 0.7344, 0.2376, 0.4082], ["Si", 0.4881, 0.4794, 0.4092], ["Ge", 0.7675, 0.7794, 0.4088], ["Si", 0.1256, 0.3754, 0.3676], ["Ge", 0.3891, 0.1244, 0.3693], ["Si", 0.1201, 0.879, 0.3669], ["Ge", 0.386, 0.6246, 0.3683], ["Si", 0.618, 0.3728, 0.3669], ["Ge", 0.887, 0.1243, 0.3702], ["Si", 0.6247, 0.8855, 0.3679], ["Ge", 0.8803, 0.6254, 0.37], ["Si", 0.0045, 0.2502, 0.3273], ["Ge", 0.2507, 0.004, 0.3279], ["Si", 0.0023, 0.7496, 0.3266], ["Ge", 0.2502, 0.5031, 0.3267], ["Si", 0.503, 0.249, 0.3255], ["Ge", 0.7524, 0.0061, 0.3268], ["Si", 0.5066, 0.7533, 0.3273], ["Ge", 0.7475, 0.502, 0.3281], ["Si", 0.1223, 0.125, 0.2852], ["Ge", 0.3778, 0.375, 0.2852], ["Si", 0.1223, 0.625, 0.2852], ["Ge", 0.3778, 0.875, 0.2852], ["Si", 0.6223, 0.125, 0.2852], ["Ge", 0.8778, 0.375, 0.2852], ["Si", 0.6223, 0.625, 0.2852], ["Ge", 0.8778, 0.875, 0.2852], ["Si", 0.0027, 0.0, 0.2444], ["Ge", 0.2472, 0.25, 0.2444], ["Si", 0.0027, 0.5, 0.2444], ["Ge", 0.2472, 0.75, 0.2444], ["Si", 0.5027, 0.0, 0.2444], ["Ge", 0.7472, 0.25, 0.2444], ["Si", 0.5027, 0.5, 0.2444], ["Ge", 0.7472, 0.75, 0.2444], ["Si", 0.1223, 0.375, 0.2037], ["Ge", 0.3778, 0.125, 0.2037], ["Si", 0.1223, 0.875, 0.2037], ["Ge", 0.3778, 0.625, 0.2037], ["Si", 0.6223, 0.375, 0.2037], ["Ge", 0.8778, 0.125, 0.2037], ["Si", 0.6223, 0.875, 0.2037], ["Ge", 0.8778, 0.625, 0.2037], ["Si", 0.0027, 0.25, 0.163], ["Ge", 0.2472, 0.0, 0.163], ["Si", 0.0027, 0.75, 0.163], ["Ge", 0.2472, 0.5, 0.163], ["Si", 0.5027, 0.25, 0.163], ["Ge", 0.7472, 0.0, 0.163], ["Si", 0.5027, 0.75, 0.163], ["Ge", 0.7472, 0.5, 0.163], ["Si", 0.1223, 0.125, 0.1222], ["Ge", 0.3778, 0.375, 0.1222], ["Si", 0.1223, 0.625, 0.1222], ["Ge", 0.3778, 0.875, 0.1222], ["Si", 0.6223, 0.125, 0.1222], ["Ge", 0.8778, 0.375, 0.1222], ["Si", 0.6223, 0.625, 0.1222], ["Ge", 0.8778, 0.875, 0.1222], ["Si", 0.0042, 0.9987, 0.0807], ["Ge", 0.2465, 0.2499, 0.0796], ["Si", 0.0095, 0.495, 0.0817], ["Ge", 0.2479, 0.7471, 0.0812], ["Si", 0.5048, 0.999, 0.0829], ["Ge", 0.7474, 0.248, 0.0818], ["Si", 0.5054, 0.4971, 0.0809], ["Ge", 0.752, 0.746, 0.0808], ["Si", 0.1221, 0.3733, 0.0368], ["Ge", 0.3846, 0.124, 0.042], ["Si", 0.1182, 0.8677, 0.0396], ["Ge", 0.385, 0.6253, 0.0411], ["Si", 0.6198, 0.3663, 0.04], ["Ge", 0.8823, 0.1287, 0.0408], ["Si", 0.625, 0.8757, 0.0426], ["Ge", 0.8899, 0.6206, 0.0416], ["Si", 0.9764, 0.2694, 0.9972], ["Ge", 0.2711, 0.979, 0.004], ["Si", 0.024, 0.7181, 0.9972], ["Ge", 0.2452, 0.5158, 0.9986], ["Si", 0.5202, 0.2206, 0.9987], ["Ge", 0.7348, 0.0157, 0.0024], ["Si", 0.4906, 0.7716, 0.0026], ["Ge", 0.7711, 0.4787, 0.0047], ["O", 0.1599, 0.3985, 0.5137], ["O", 0.4693, 0.9905, 0.6152], ["O", 0.5691, 0.4013, 0.6243], ["Ba", 0.8145, 0.5005, 0.7523], ["O", 0.8673, 0.4451, 0.8264], ["La", 0.0495, 0.3195, 0.8068], ["O", 0.8498, 0.9926, 0.7716], ["O", 0.7815, 0.2968, 0.4543], ["O", 0.4557, 0.2663, 0.9592], ["O", 0.2043, 0.3174, 0.6503], ["La", 0.1548, 0.6047, 0.491], ["O", 0.5048, 0.6736, 0.6139], ["O", 0.139, 0.6358, 0.9837], ["O", 0.947, 0.7588, 0.8175], ["O", 0.7572, 0.5592, 0.5898], ["La", 0.6046, 0.3416, 0.69], ["O", 0.4689, 0.5668, 0.8838], ["O", 0.3806, 0.388, 0.4261], ["O", 0.713, 0.8467, 0.6616], ["O", 0.3951, 0.4365, 0.7031], ["O", 0.8549, 0.0936, 0.5039], ["O", 0.3719, 0.8068, 0.7993], ["O", 0.4313, 0.8878, 0.879], ["La", 0.4133, 0.2313, 0.8065], ["O", 0.8742, 0.3668, 0.9832], ["O", 0.4237, 0.4539, 0.8056], ["O", 0.627, 0.1233, 0.4291], ["La", 0.7937, 0.8371, 0.7275], ["La", 0.3502, 0.9247, 0.7456], ["La", 0.9698, 0.601, 0.8587], ["La", 0.6754, 0.1268, 0.7671], ["La", 0.3165, 0.4897, 0.6419], ["O", 0.2674, 0.7721, 0.4564], ["La", 0.8998, 0.9603, 0.8388], ["O", 0.2189, 0.0364, 0.701], ["Ba", 0.946, 0.6919, 0.5824], ["O", 0.0583, 0.9549, 0.8869], ["O", 0.5985, 0.6909, 0.5284], ["La", 0.8722, 0.8914, 0.4993], ["La", 0.0115, 0.9805, 0.9475], ["O", 0.9859, 0.4681, 0.4515], ["O", 0.9948, 0.2834, 0.7355], ["O", 0.466, 0.9593, 0.4492], ["O", 0.5702, 0.0666, 0.8225], ["La", 0.5648, 0.8417, 0.8258], ["La", 0.1138, 0.7257, 0.7787], ["La", 0.2997, 0.2374, 0.709], ["Ba", 0.2326, 0.2553, 0.9226], ["La", 0.2777, 0.5277, 0.849], ["O", 0.5864, 0.9096, 0.7429], ["La", 0.5352, 0.4637, 0.9358], ["O", 0.6735, 0.1666, 0.5802], ["O", 0.9597, 0.2561, 0.6215], ["O", 0.3819, 0.8652, 0.9897], ["Ba", 0.2337, 0.9991, 0.6203], ["O", 0.2089, 0.1259, 0.5581], ["O", 0.6312, 0.379, 0.5304], ["Ba", 0.326, 0.734, 0.9242], ["O", 0.049, 0.0299, 0.4528], ["O", 0.957, 0.7674, 0.9583], ["O", 0.7296, 0.8856, 0.8742], ["Ba", 0.8669, 0.008, 0.6245], ["O", 0.5417, 0.7185, 0.9619], ["O", 0.7212, 0.7588, 0.4582], ["Ba", 0.864, 0.3122, 0.8952], ["O", 0.9561, 0.9308, 0.6979], ["O", 0.8, 0.4353, 0.67], ["O", 0.6418, 0.3336, 0.7702], ["Ba", 0.5479, 0.086, 0.8985], ["La", 0.3567, 0.3604, 0.5008], ["La", 0.6784, 0.6251, 0.6492], ["O", 0.2638, 0.7424, 0.721], ["O", 0.719, 0.544, 0.9616], ["La", 0.4764, 0.2116, 0.5947], ["O", 0.0024, 0.7222, 0.5135], ["La", 0.125, 0.3027, 0.5758], ["O", 0.0182, 0.2031, 0.9571], ["O", 0.118, 0.5339, 0.8009], ["O", 0.4505, 0.1713, 0.5196], ["La", 0.2492, 0.9395, 0.8503], ["O", 0.954, 0.6847, 0.7277], ["O", 0.3634, 0.5731, 0.5085], ["O", 0.7743, 0.6077, 0.8835], ["O", 0.9271, 0.3323, 0.5386], ["O", 0.6988, 0.1414, 0.6963], ["O", 0.4492, 0.1284, 0.7453], ["La", 0.4574, 0.5912, 0.7518], ["O", 0.2378, 0.2207, 0.4577], ["La", 0.7383, 0.7517, 0.9275], ["O", 0.5565, 0.5395, 0.4455], ["La", 0.4828, 0.7373, 0.4765], ["O", 0.1146, 0.5642, 0.6474], ["La", 0.0372, 0.0658, 0.7398], ["O", 0.1299, 0.6166, 0.4191], ["O", 0.2206, 0.0209, 0.9569], ["La", 0.9886, 0.2498, 0.481], ["La", 0.0886, 0.7557, 0.6787], ["O", 0.19, 0.7113, 0.8602], ["O", 0.4215, 0.8811, 0.5286], ["O", 0.3298, 0.1438, 0.8635], ["O", 0.058, 0.8558, 0.6212], ["Ba", 0.7642, 0.5275, 0.4849], ["La", 0.6674, 0.1846, 0.5081], ["O", 0.343, 0.3876, 0.5785], ["La", 0.5751, 0.8499, 0.5747], ["O", 0.1135, 0.4057, 0.873], ["La", 0.5598, 0.009, 0.6778], ["O", 0.6189, 0.5719, 0.7118], ["O", 0.7909, 0.9653, 0.9569], ["La", 0.524, 0.5314, 0.5631], ["O", 0.6294, 0.3405, 0.8899], ["O", 0.3098, 0.4857, 0.9524], ["O", 0.6163, 0.6488, 0.7955], ["O", 0.6234, 0.1238, 0.9845], ["O", 0.4612, 0.1975, 0.6638], ["O", 0.7945, 0.8724, 0.5627], ["La", 0.7827, 0.35, 0.5915], ["O", 0.1534, 0.9447, 0.7854], ["La", 0.3137, 0.0261, 0.4998], ["La", 0.002, 0.3798, 0.6734], ["La", 0.6365, 0.4843, 0.837], ["O", 0.2279, 0.2343, 0.778], ["O", 0.8876, 0.8861, 0.4234], ["O", 0.9369, 0.1695, 0.8406]]}, "structure_after_r2scan": {"lattice_angstrom": [[11.106, 0.0, 0.0], [0.0, 11.106, 0.0], [0.0, 0.0, 34.076]], "sites_fractional": [["Si", 0.9918, 0.9851, 0.4102], ["Ge", 0.2704, 0.2707, 0.4066], ["Si", 0.0198, 0.5155, 0.4056], ["Ge", 0.229, 0.7426, 0.4045], ["Si", 0.5234, 0.0228, 0.4091], ["Ge", 0.7281, 0.2393, 0.4068], ["Si", 0.4852, 0.4828, 0.4072], ["Ge", 0.7651, 0.7813, 0.4071], ["Si", 0.1232, 0.3758, 0.3662], ["Ge", 0.3842, 0.1268, 0.3675], ["Si", 0.1167, 0.8803, 0.3656], ["Ge", 0.3819, 0.6286, 0.3676], ["Si", 0.6153, 0.3739, 0.3656], ["Ge", 0.8828, 0.1278, 0.3698], ["Si", 0.6233, 0.8852, 0.3664], ["Ge", 0.8753, 0.627, 0.3687], ["Si", 0.0027, 0.2496, 0.3264], ["Ge", 0.2493, 0.0027, 0.3267], ["Si", 0.0001, 0.7492, 0.3258], ["Ge", 0.2498, 0.5034, 0.3261], ["Si", 0.5014, 0.249, 0.3245], ["Ge", 0.7522, 0.006, 0.3262], ["Si", 0.5052, 0.753, 0.3265], ["Ge", 0.7464, 0.5009, 0.327], ["Si", 0.1223, 0.125, 0.2852], ["Ge", 0.3778, 0.375, 0.2852], ["Si", 0.1223, 0.625, 0.2852], ["Ge", 0.3778, 0.875, 0.2852], ["Si", 0.6223, 0.125, 0.2852], ["Ge", 0.8778, 0.375, 0.2852], ["Si", 0.6223, 0.625, 0.2852], ["Ge", 0.8778, 0.875, 0.2852], ["Si", 0.0027, 0.0, 0.2444], ["Ge", 0.2472, 0.25, 0.2444], ["Si", 0.0027, 0.5, 0.2444], ["Ge", 0.2472, 0.75, 0.2444], ["Si", 0.5027, 0.0, 0.2444], ["Ge", 0.7472, 0.25, 0.2444], ["Si", 0.5027, 0.5, 0.2444], ["Ge", 0.7472, 0.75, 0.2444], ["Si", 0.1223, 0.375, 0.2037], ["Ge", 0.3778, 0.125, 0.2037], ["Si", 0.1223, 0.875, 0.2037], ["Ge", 0.3778, 0.625, 0.2037], ["Si", 0.6223, 0.375, 0.2037], ["Ge", 0.8778, 0.125, 0.2037], ["Si", 0.6223, 0.875, 0.2037], ["Ge", 0.8778, 0.625, 0.2037], ["Si", 0.0027, 0.25, 0.163], ["Ge", 0.2472, 0.0, 0.163], ["Si", 0.0027, 0.75, 0.163], ["Ge", 0.2472, 0.5, 0.163], ["Si", 0.5027, 0.25, 0.163], ["Ge", 0.7472, 0.0, 0.163], ["Si", 0.5027, 0.75, 0.163], ["Ge", 0.7472, 0.5, 0.163], ["Si", 0.1223, 0.125, 0.1222], ["Ge", 0.3778, 0.375, 0.1222], ["Si", 0.1223, 0.625, 0.1222], ["Ge", 0.3778, 0.875, 0.1222], ["Si", 0.6223, 0.125, 0.1222], ["Ge", 0.8778, 0.375, 0.1222], ["Si", 0.6223, 0.625, 0.1222], ["Ge", 0.8778, 0.875, 0.1222], ["Si", 0.0025, 0.9994, 0.0806], ["Ge", 0.2455, 0.2504, 0.0799], ["Si", 0.0064, 0.4968, 0.0816], ["Ge", 0.2471, 0.7477, 0.0814], ["Si", 0.5027, 0.9999, 0.0827], ["Ge", 0.7461, 0.2489, 0.0817], ["Si", 0.5034, 0.498, 0.0808], ["Ge", 0.7505, 0.7474, 0.081], ["Si", 0.1185, 0.3725, 0.037], ["Ge", 0.38, 0.123, 0.0415], ["Si", 0.116, 0.8669, 0.0397], ["Ge", 0.3816, 0.6256, 0.0407], ["Si", 0.617, 0.3662, 0.0396], ["Ge", 0.879, 0.128, 0.0405], ["Si", 0.6224, 0.8754, 0.0422], ["Ge", 0.8845, 0.6209, 0.0412], ["Si", 0.9715, 0.27, 0.9969], ["Ge", 0.2668, 0.9779, 0.003], ["Si", 0.0188, 0.7191, 0.9972], ["Ge", 0.2385, 0.5162, 0.9988], ["Si", 0.5156, 0.2197, 0.9982], ["Ge", 0.7302, 0.0166, 0.0018], ["Si", 0.4859, 0.773, 0.0021], ["Ge", 0.7666, 0.479, 0.0036], ["O", 0.1428, 0.4027, 0.5109], ["O", 0.45, 0.9984, 0.6112], ["O", 0.5496, 0.409, 0.6224], ["Ba", 0.7919, 0.5124, 0.7511], ["O", 0.8526, 0.4476, 0.8255], ["La", 0.0346, 0.3229, 0.804], ["O", 0.8326, 0.9928, 0.7689], ["O", 0.7718, 0.3012, 0.4522], ["O", 0.4494, 0.2653, 0.9591], ["O", 0.187, 0.3232, 0.6469], ["La", 0.1405, 0.6074, 0.4895], ["O", 0.4825, 0.6781, 0.6116], ["O", 0.1325, 0.6355, 0.9834], ["O", 0.9303, 0.7583, 0.8143], ["O", 0.7365, 0.5667, 0.5863], ["La", 0.5865, 0.3437, 0.6895], ["O", 0.4563, 0.5629, 0.8835], ["O", 0.3793, 0.3893, 0.4233], ["O", 0.6914, 0.8511, 0.6572], ["O", 0.3744, 0.4396, 0.7017], ["O", 0.8437, 0.0942, 0.4992], ["O", 0.3605, 0.7845, 0.7945], ["O", 0.4145, 0.8808, 0.8759], ["La", 0.3931, 0.2286, 0.8054], ["O", 0.8701, 0.3673, 0.9826], ["O", 0.4114, 0.4519, 0.8045], ["O", 0.622, 0.1229, 0.4256], ["La", 0.7764, 0.8427, 0.7227], ["La", 0.3318, 0.9256, 0.7447], ["La", 0.9538, 0.6032, 0.8564], ["La", 0.6581, 0.1269, 0.7642], ["La", 0.3029, 0.4942, 0.64], ["O", 0.2546, 0.7776, 0.4541], ["La", 0.8805, 0.9608, 0.8364], ["O", 0.2045, 0.036, 0.6985], ["Ba", 0.9281, 0.6969, 0.5823], ["O", 0.0403, 0.9592, 0.8848], ["O", 0.5857, 0.6964, 0.526], ["La", 0.8577, 0.8911, 0.4986], ["La", 0.0043, 0.9816, 0.9464], ["O", 0.9771, 0.4682, 0.4479], ["O", 0.9919, 0.2841, 0.7311], ["O", 0.4564, 0.9598, 0.445], ["O", 0.5489, 0.0639, 0.8194], ["La", 0.5489, 0.8387, 0.8227], ["La", 0.0953, 0.7247, 0.7739], ["La", 0.2791, 0.2409, 0.7072], ["Ba", 0.2243, 0.2569, 0.9213], ["La", 0.2639, 0.5319, 0.8468], ["O", 0.5678, 0.9088, 0.7402], ["La", 0.5275, 0.4612, 0.9354], ["O", 0.662, 0.1729, 0.5784], ["O", 0.9447, 0.2676, 0.6191], ["O", 0.3795, 0.8673, 0.9882], ["Ba", 0.2145, 0.0146, 0.6168], ["O", 0.1865, 0.1356, 0.5512], ["O", 0.6106, 0.384, 0.528], ["Ba", 0.318, 0.7303, 0.9238], ["O", 0.0501, 0.0348, 0.4497], ["O", 0.9509, 0.7684, 0.9584], ["O", 0.7112, 0.8904, 0.8731], ["Ba", 0.8462, 0.0189, 0.6222], ["O", 0.5365, 0.7193, 0.9613], ["O", 0.7151, 0.7618, 0.4557], ["Ba", 0.8535, 0.3089, 0.8929], ["O", 0.9389, 0.9387, 0.694], ["O", 0.782, 0.4398, 0.6663], ["O", 0.6337, 0.3345, 0.7628], ["Ba", 0.5331, 0.0786, 0.8958], ["La", 0.3439, 0.3614, 0.5], ["La", 0.6561, 0.628, 0.6468], ["O", 0.2441, 0.7487, 0.717], ["O", 0.7136, 0.5416, 0.9602], ["La", 0.4631, 0.2178, 0.5927], ["O", 0.9821, 0.7169, 0.5122], ["La", 0.1092, 0.311, 0.574], ["O", 0.0134, 0.2041, 0.9567], ["O", 0.1042, 0.5361, 0.7982], ["O", 0.4407, 0.1741, 0.5164], ["La", 0.2297, 0.935, 0.8495], ["O", 0.9384, 0.6884, 0.7217], ["O", 0.3495, 0.5761, 0.5045], ["O", 0.7577, 0.6148, 0.8818], ["O", 0.9024, 0.3387, 0.5351], ["O", 0.679, 0.1388, 0.693], ["O", 0.4331, 0.1343, 0.7427], ["La", 0.4397, 0.5946, 0.751], ["O", 0.234, 0.2226, 0.4544], ["La", 0.7284, 0.755, 0.927], ["O", 0.5543, 0.5451, 0.4427], ["La", 0.4711, 0.7411, 0.4746], ["O", 0.0993, 0.5728, 0.6417], ["La", 0.0216, 0.0687, 0.7381], ["O", 0.1261, 0.6152, 0.416], ["O", 0.2144, 0.0181, 0.9561], ["La", 0.9793, 0.2533, 0.4803], ["La", 0.0754, 0.7668, 0.6743], ["O", 0.175, 0.7133, 0.8616], ["O", 0.4104, 0.8859, 0.5246], ["O", 0.316, 0.1401, 0.863], ["O", 0.0433, 0.8676, 0.6167], ["Ba", 0.7578, 0.5316, 0.4872], ["La", 0.6596, 0.1909, 0.5074], ["O", 0.3267, 0.3907, 0.5748], ["La", 0.5583, 0.855, 0.5732], ["O", 0.1048, 0.4019, 0.8695], ["La", 0.5349, 0.0118, 0.6753], ["O", 0.6, 0.5771, 0.7096], ["O", 0.7852, 0.9667, 0.9562], ["La", 0.507, 0.5378, 0.5607], ["O", 0.6185, 0.3405, 0.8889], ["O", 0.3007, 0.4837, 0.9526], ["O", 0.606, 0.647, 0.7933], ["O", 0.619, 0.1238, 0.9837], ["O", 0.4397, 0.2025, 0.6614], ["O", 0.7764, 0.8794, 0.56], ["La", 0.7663, 0.358, 0.5913], ["O", 0.1421, 0.9412, 0.7837], ["La", 0.3005, 0.0312, 0.4963], ["La", 0.9864, 0.3909, 0.6713], ["La", 0.6215, 0.4877, 0.8371], ["O", 0.209, 0.2283, 0.7769], ["O", 0.886, 0.8865, 0.4212], ["O", 0.9178, 0.1711, 0.8361]]}, "definitions": "The barrier for holes is the channel's valence edge less the insulator's, and that for electrons is the insulator's conduction edge less the channel's. By our own rule, the glass's valence edge passes over one filled level for every 20 anions, which in oxides usually puts it 0.2 to 0.7 eV under the highest, and with nitrogen can put it further. Its conduction edge passes over up to as many empty levels that are spread over fewer than ten atoms.", "run_times": ["r²SCAN and HSE06 on the channel's crystal in our DFT code (8 atoms): 40 s on 16 vCPUs (AMD EPYC).", "melt, quench and vibrations of the glass with PET-MAD, 6 runs (96 atoms): 1,049 to 1,125 s each on 4 vCPUs (Intel Xeon).", "r²SCAN relaxation of the glass in our DFT code, 6 runs (96 atoms): 147 to 1,349 s each on 16 vCPUs (AMD EPYC, Intel Xeon).", "levels of the glass in our DFT code, once with HSE06 and twice with dielectric-dependent PBE0, 6 runs (96 atoms): 417 to 1,288 s each on 16 vCPUs (AMD EPYC, Intel Xeon).", "melt and quench of the insulator on the channel with PET-MAD, 10 runs (212 atoms): 478 to 1,056 s each on 16 vCPUs (AMD EPYC, Intel Xeon).", "r²SCAN relaxation of the stack in our DFT code, 10 runs (212 atoms): 218 to 585 s each on 16 vCPUs (AMD EPYC, Intel Xeon)."]}